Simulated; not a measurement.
{"formula": "IrSiS", "space_group": "P2_1", "property": "electronic permittivity and Born charges", "method": {"name": "HSE06 perturbation theory, with the ions held, on the structure from r²SCAN", "program": "dft", "known_error": "In our tests of HSE06 on 19 crystals without moments, the electronic permittivity was typically 2% from the measured one, and at worst 35% too low."}, "notes": ["The indices and the reflectance, at normal incidence, hold well below the gap and above the vibrations, and the polarisability is by Clausius and Mossotti's relation. A single permittivity is a mean over directions, and the single index and the reflectance follow from the mean electronic permittivity. The principal indices are listed lowest first, and the birefringence is their spread.", "Tensors have x along a and y in the plane of a and b, and a Born tensor is that of the atom at its site's listed position, with a row for each direction of the field. An element's sites are numbered in the structure's order.", "The structure's stability wasn't tested in HSE06.", "The values leave out spin–orbit coupling."], "caution": "Some of these results are doubtful; see the notes after them.", "structure": {"cell": {"a": 5.876, "b": 5.864, "c": 5.974, "beta": 112.9}, "sites": [["Ir", "2a", 0.2221, 0, 0.4557], ["Ir", "2a", 0.2284, 0.5012, 0.956], ["Si", "2a", 0.162, 0.8666, 0.0631], ["Si", "2a", 0.3447, 0.3718, 0.3783], ["S", "2a", 0.1656, 0.6138, 0.5585], ["S", "2a", 0.3459, 0.1054, 0.877]], "relaxed_in": "r²SCAN", "starting_structure": "a calculated one from the Alexandria database"}, "values": {"electronic_permittivity": 12.8, "refractive_index": 3.58, "principal_refractive_indices": [3.549, 3.558, 3.624], "birefringence": 0.075, "reflectance_below_the_gap": 0.317, "electronic_polarisability_Å3_per_formula_unit": 9.02, "electronic_permittivity_tensor": [[12.7, 0, 0], [0, 12.6, 0], [0, 0, 13.1]], "born_charges_e": [{"site": "Ir1", "mean": -3.89, "tensor": [[-4.76, 0.09, -0.19], [0.44, -3.4, -0.53], [-0.47, 0.32, -3.49]]}, {"site": "Ir2", "mean": -3.25, "tensor": [[-2.91, -0.01, -0.34], [-0.74, -2.99, 0.01], [0.5, -0.05, -3.86]]}, {"site": "Si1", "mean": 3.5, "tensor": [[3.85, 0.07, -0.65], [-0.15, 3.34, 0.11], [-0.5, 0.18, 3.3]]}, {"site": "Si2", "mean": 3.25, "tensor": [[3.42, -0.3, -0.03], [-0.02, 3.03, 0.16], [-0.35, 0.37, 3.31]]}, {"site": "S1", "mean": 0.16, "tensor": [[0.22, -0.21, 0.65], [-0.33, 0.08, 0.43], [0.78, 0.12, 0.19]]}, {"site": "S2", "mean": 0.23, "tensor": [[0.18, 0, 0.54], [0.09, -0.06, -0.08], [0.02, 0.14, 0.55]]}]}, "ground_state": {"method": "r²SCAN", "program": "dft", "energy_above_hull_meV_per_atom": 41, "magnetic_order": "none"}, "notes_on_the_results": {"notes": ["Where the gap without exact exchange is narrow or closed, as it is here, HSE06's electronic permittivity can be far off.", "The remaining notes are on the crystal's structure and ground state.", "The crystal lies 41 meV per atom above another structure of this formula, one built by analogy with a form of IrSiTe, in space group P2_1/c.", "At its size, the gap in r²SCAN is typically 20 to 40% too narrow, by our tests, and can be under half the real one."]}, "run_times": {"this_property": ["HSE06 single point (12 atoms, 48 k-points): 24 s on 16 vCPUs (Intel Xeon).", "HSE06 DFPT permittivity and Born charges with their ground state (12 atoms, 48 k-points, 6×6×6 k-mesh for the field's response in a reduced basis, 8×8×8 k-mesh for the sum of the electric susceptibility, 2×2×2 k-mesh for the exact exchange in that response): 12 min on 32 vCPUs (AMD EPYC).", "Together these used 6.7 vCPU-hours."]}}